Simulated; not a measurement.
{"formula": "Zr4GaP", "space_group": "P4/mcc", "property": "optical response and colour of a metal", "method": {"name": "r²SCAN", "program": "dft", "known_error": "In our tests on 21 metals, its reflectance near 633 nm missed the measured one by 4 percentage points in the median, but by 19 to 28 in copper, TiN and AuAl₂, and in an earlier test by 38 in VN."}, "notes": ["The spectrum is that of independent particles, without local fields or spin–orbit coupling. The free electrons' damping isn't calculated, but taken as 0.1 eV. The transitions between bands are smeared by 0.1 eV, and their lifetimes, which would smooth peaks and dips, are left out.", "A reflectance is a flat surface's at normal incidence, and the colour is that of its mirror reflection in daylight. They and ε are means over polarisations. The film is free-standing and has that mean ε, and the sunlight is AM1.5G. The sphere is far smaller than the wavelength, and a value for a range is a mean over photon energy.", "The lowest plasmon is taken as the first energy at which ε₁ rises through zero with an ε₂ under 2, or under 5 if that zero is sharp. The strongest peak of energy loss can lie far higher. Over 8 eV ε₁ often grazes zero, so the plasmon can be many eV wide, and another zero could have counted. Its energy hasn't been tested against measurement."], "values": {"unscreened_plasma_energy_of_free_electrons_eV": 3.03, "least_unscreened_plasma_energy_over_polarisations_eV": 2.66, "polarisation_of_plasmon_and_onset": "along c", "lowest_plasmon_eV": 17.7, "interband_onset_eV": null, "reflectance_percent": {"450 nm": 52, "550 nm": 53, "633 nm": 54, "650 nm": 55}, "permittivity_at_633_nm": {"ε1": 1.0, "ε2": 20}, "interband_ε2": {"0.5 eV": 63, "0.75 eV": 46, "1 eV": 38, "1.25 eV": 30, "1.5 eV": 25, "2 eV": 20, "3 eV": 12, "5 eV": 8.8}, "colour_CIELAB": {"L*": 78, "a*": 1, "b*": 2, "C*": 2}, "sunlight_absorbed_by_an_opaque_piece_percent": 42, "daylight_through_a_10_nm_film_percent": 24, "width_of_hyperbolic_range_eV": 0.0, "absorption_of_a_small_sphere_in_water_um2_per_um3": {"400 to 700 nm": 16, "700 to 1350 nm": 4.7}, "mean_interband_ε2_from_800_to_2500_nm": 38}, "structure": {"cell": {"a": 6.56, "c": 5.396}, "sites": [["Zr", "8m", 0.1634, 0.3496, 0], ["Ga", "2a", 0, 0, 0.25], ["P", "2c", 0.5, 0.5, 0.25]], "relaxed_in": "r²SCAN", "starting_structure": "a calculated one from the Alexandria database"}, "ground_state": {"method": "r²SCAN", "program": "dft", "energy_above_hull_meV_per_atom": 26, "magnetic_order": "none"}, "notes_on_the_results": {"notes": ["The free electrons' plasma energy is 3.03 eV (2.7 across c and 3.7 along c). The plasmon is given for light polarised along c, where the crystal conducts best. That polarisation's ε₁ first rises through zero at 3.03 eV, but with an ε₂ of 9.8 that is too damped to count as a plasmon. The lowest zero that is sharp, or has little loss, is the plasmon at 17.70 eV.", "For light polarised along c, the ε₂ of the transitions between bands is already over 1 at 0.3 eV, the lowest energy that is looked at, so no onset is given. A clear window, in which it stays under 1 just above the plasmon, is looked for only where the plasmon lies under 5 eV.", "At 633 nm, by axis, ε is 4.3 + 22i across c and −5.6 + 17i along c. Depending on the polarisation, it reflects 52% across c and 58% along c, a contrast of 6 points.", "The absorption of a small sphere of it in water has no strong, clear peak between 0.5 and 5 eV, but rises to 50 μm² per μm³ by 5 eV. The sphere's plasmon needs ε₁ near −3.5 and a small ε₂.", "From 0.62 eV to 2.65 eV, ε₁ is negative for one polarisation and positive for another, and that is the widest of several such stretches. But to count as hyperbolic it has to be larger in size than ε₂ in both, and no such range is 0.05 eV wide. Within that stretch it comes nearest at 1.12 eV, where ε is 10 + 30i across c and −29 + 41i along c.", "The remaining notes are on the crystal's structure and ground state.", "The crystal lies 26 meV per atom above another structure of this formula, one from our own calculations in space group I422."]}, "run_times": {"this_property": ["r²SCAN single point with independent-particle optics (12 atoms, 250 k-points, 108 empty bands, k·p interpolation between the k-points): 53 min on 4 vCPUs (AMD EPYC)."]}}